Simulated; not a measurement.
{"material": "amorphous Y₀.₇Zr₀.₃O₁.₄₁N₀.₁₆ on Si", "family": "amorphous insulators on silicon, germanium and other cubic channels", "design": {"channel": "Si", "host": "Y", "guest": "Zr", "share": 0.3, "nitrogen": 0.1}, "what": "one cell of amorphous Y₀.₇Zr₀.₃O₁.₄₁N₀.₁₆", "formula": "Y28Zr12N6O57", "method": "Quenched from the melt with the learned potential PET-MAD, which also gave the vibrations, and relaxed with its cell in r²SCAN (our DFT code). The gap with vibrations is from one snapshot, so its difference from the gap at rest is noisy. A gap is at Γ. It passes over one filled level for every 20 anions, and up to as many empty ones that are spread over fewer than ten atoms. The optical permittivity is from r²SCAN in VASP.", "check_against_measurements": {"summary": "This method failed its check, against internal photoemission from one group on 12 channels and photoemission from seven groups on silicon. Between channels, a change in the insulator's conduction edge over the channel's valence edge was 0.68 eV off (root mean square), where 0.5 was allowed and predicting no change gives 0.70. A change of insulator was 0.69 eV off for electrons, against 0.64, and 0.87 for holes, against 0.92. Without silica, both were about twice as far off as predicting no change. Against internal photoemission, the conduction edges of insulators other than silica lay 0.5 eV too low on silicon, on average, and 0.5 eV too high on germanium. Barriers for holes were 0.7 eV too high on average, and Al₂O₃'s and HfO₂'s on silicon 0.9 to 2.3 eV too high. Nine of the alloy channels weren't compared, SiGe among them. The channel's gap, which the barrier for electrons subtracts, is unchecked, as are the density, the permittivity and the bonds.", "properties": {}}, "caveats": ["By our own rule, a cell is partly crystallised if its cations' strongest Bragg peak is over half a perfect crystal's. Glassy ones have 0.15 to 0.4 of it, and some lie between.", "The hybrid's gaps of these glasses can miss those of real films by about 2 eV either way. Silica's is 9.9 eV against a measured 8.9 (Afanas'ev and Stesmans, 2000)."], "quench_ps": 13.8, "partly_crystallised": false, "density_g_cm3": 5.117, "optical_permittivity_zz": 4.31, "gap_ev": {"r2scan": 3.576, "hse06": 4.397, "dielectric_dependent_pbe0": 4.986, "dielectric_dependent_pbe0_with_vibrations": 4.584}, "cations": {"Y": {"anions_around": 6.286, "median_bond_angstrom": 2.3}, "Zr": {"anions_around": 6.0, "median_bond_angstrom": 2.11}}, "largest_force_left_ev_angstrom": 0.04, "structure_from_learned_potential": {"lattice_angstrom": [[11.437, 0.0, 0.0], [0.0, 11.437, 0.0], [0.0, 0.0, 11.437]], "sites_fractional": [["Y", 0.5549, 0.9101, 0.3613], ["Y", 0.0302, 0.8356, 0.2989], ["O", 0.492, 0.1044, 0.9216], ["Zr", 0.8654, 0.8635, 0.5671], ["O", 0.0211, 0.9786, 0.6722], ["O", 0.2609, 0.6923, 0.0738], ["O", 0.9154, 0.7572, 0.7226], ["Y", 0.8298, 0.315, 0.8702], ["O", 0.0021, 0.627, 0.3316], ["N", 0.6786, 0.7035, 0.7755], ["Y", 0.5677, 0.9994, 0.0739], ["O", 0.9752, 0.5296, 0.5671], ["Zr", 0.2933, 0.831, 0.4548], ["O", 0.654, 0.4502, 0.0145], ["Zr", 0.6187, 0.581, 0.8958], ["Y", 0.2616, 0.0245, 0.2074], ["Zr", 0.3322, 0.2916, 0.1821], ["Zr", 0.8071, 0.0368, 0.3342], ["O", 0.2496, 0.4365, 0.2538], ["O", 0.2523, 0.1925, 0.3157], ["Y", 0.4033, 0.0957, 0.6037], ["O", 0.4906, 0.0791, 0.4378], ["Y", 0.1017, 0.0835, 0.8129], ["O", 0.2905, 0.0936, 0.7703], ["O", 0.4653, 0.523, 0.5652], ["Y", 0.0989, 0.0519, 0.5132], ["O", 0.264, 0.9648, 0.5712], ["O", 0.4534, 0.6261, 0.2658], ["O", 0.2198, 0.6929, 0.3456], ["N", 0.0526, 0.2423, 0.5553], ["O", 0.588, 0.8233, 0.1787], ["Y", 0.586, 0.8153, 0.6476], ["O", 0.0551, 0.308, 0.1932], ["Y", 0.5853, 0.5067, 0.1875], ["O", 0.51, 0.9802, 0.7064], ["Y", 0.8539, 0.2901, 0.5385], ["Y", 0.1203, 0.3275, 0.3815], ["Zr", 0.3585, 0.611, 0.6769], ["O", 0.909, 0.3904, 0.0397], ["O", 0.5001, 0.6345, 0.0297], ["N", 0.2355, 0.7112, 0.5868], ["Y", 0.1054, 0.8024, 0.7105], ["Y", 0.9747, 0.5637, 0.9546], ["N", 0.7267, 0.1645, 0.9569], ["O", 0.0214, 0.7884, 0.5119], ["O", 0.1631, 0.2836, 0.8353], ["Y", 0.7672, 0.7576, 0.1345], ["O", 0.1178, 0.9238, 0.1396], ["O", 0.1727, 0.9454, 0.3639], ["O", 0.7602, 0.2382, 0.7019], ["O", 0.421, 0.7556, 0.7618], ["O", 0.092, 0.69, 0.8723], ["Y", 0.833, 0.5638, 0.4069], ["O", 0.6897, 0.3232, 0.2043], ["Y", 0.6463, 0.1035, 0.7807], ["Y", 0.8269, 0.5792, 0.6844], ["O", 0.8806, 0.1423, 0.2027], ["O", 0.4004, 0.9069, 0.0408], ["O", 0.8024, 0.6661, 0.9672], ["Y", 0.5783, 0.2115, 0.3307], ["O", 0.9567, 0.9023, 0.934], ["O", 0.4794, 0.5121, 0.8092], ["Y", 0.378, 0.9327, 0.8484], ["O", 0.8641, 0.8993, 0.2156], ["O", 0.9549, 0.4537, 0.7947], ["O", 0.9418, 0.9794, 0.4328], ["O", 0.1455, 0.4747, 0.0209], ["O", 0.0095, 0.7002, 0.1049], ["Y", 0.3237, 0.5401, 0.9528], ["Zr", 0.7986, 0.816, 0.8479], ["Y", 0.1431, 0.585, 0.1937], ["Zr", 0.1027, 0.8167, 0.9984], ["O", 0.4747, 0.3764, 0.302], ["O", 0.7502, 0.9314, 0.7114], ["O", 0.2513, 0.5143, 0.7738], ["O", 0.7817, 0.71, 0.5331], ["N", 0.24, 0.1954, 0.0564], ["O", 0.493, 0.2404, 0.7074], ["O", 0.4733, 0.1701, 0.1671], ["O", 0.1868, 0.9078, 0.862], ["O", 0.7212, 0.9073, 0.9889], ["Y", 0.369, 0.512, 0.3947], ["Y", 0.5846, 0.4047, 0.6661], ["Y", 0.3509, 0.2367, 0.8769], ["Zr", 0.0965, 0.2961, 0.0173], ["O", 0.9094, 0.3833, 0.3619], ["O", 0.3775, 0.88, 0.2809], ["O", 0.7136, 0.4611, 0.7948], ["O", 0.4085, 0.375, 0.0265], ["N", 0.2043, 0.4649, 0.5013], ["O", 0.9816, 0.1741, 0.9391], ["Y", 0.1107, 0.4007, 0.6801], ["Y", 0.592, 0.2736, 0.0396], ["O", 0.4647, 0.805, 0.4963], ["O", 0.7364, 0.6025, 0.2469], ["Y", 0.867, 0.0449, 0.0347], ["Zr", 0.1097, 0.6173, 0.4851], ["Zr", 0.4187, 0.754, 0.1489], ["Zr", 0.8732, 0.3174, 0.2017], ["O", 0.7388, 0.4519, 0.5471], ["O", 0.7228, 0.9219, 0.4582], ["O", 0.755, 0.1843, 0.4178], ["O", 0.6504, 0.0427, 0.2469]]}, "structure_after_r2scan": {"lattice_angstrom": [[11.545, 0.29, 0.076], [0.29, 11.238, 0.069], [0.076, 0.069, 11.464]], "sites_fractional": [["Y", 0.5532, 0.9109, 0.3542], ["Y", 0.0327, 0.8381, 0.3029], ["O", 0.4975, 0.1221, 0.9236], ["Zr", 0.8786, 0.8697, 0.5751], ["O", 0.022, 0.9735, 0.6749], ["O", 0.2557, 0.7011, 0.0823], ["O", 0.9235, 0.7525, 0.7323], ["Y", 0.8257, 0.3207, 0.8749], ["O", 0.0058, 0.6289, 0.3341], ["N", 0.6703, 0.7172, 0.7744], ["Y", 0.5621, 0.0026, 0.0721], ["O", 0.981, 0.5318, 0.5672], ["Zr", 0.2983, 0.8283, 0.4535], ["O", 0.6549, 0.4514, 0.0088], ["Zr", 0.6131, 0.5863, 0.8894], ["Y", 0.2544, 0.0287, 0.2017], ["Zr", 0.332, 0.2964, 0.1722], ["Zr", 0.8014, 0.0361, 0.3376], ["O", 0.2453, 0.4362, 0.2585], ["O", 0.2547, 0.1929, 0.3087], ["Y", 0.4055, 0.0902, 0.607], ["O", 0.4909, 0.0806, 0.4384], ["Y", 0.1022, 0.0887, 0.8088], ["O", 0.2941, 0.0908, 0.7735], ["O", 0.4685, 0.5086, 0.5561], ["Y", 0.0995, 0.0465, 0.5158], ["O", 0.2671, 0.9605, 0.5735], ["O", 0.4589, 0.6322, 0.2696], ["O", 0.2199, 0.6917, 0.3441], ["N", 0.0534, 0.2392, 0.5566], ["O", 0.5878, 0.8218, 0.1742], ["Y", 0.6156, 0.8256, 0.6211], ["O", 0.0524, 0.3027, 0.1951], ["Y", 0.593, 0.5108, 0.1858], ["O", 0.5112, 0.9668, 0.7133], ["Y", 0.8531, 0.2856, 0.5369], ["Y", 0.1221, 0.3248, 0.3794], ["Zr", 0.3546, 0.5863, 0.6729], ["O", 0.9093, 0.3939, 0.0401], ["O", 0.4945, 0.6381, 0.0264], ["N", 0.2432, 0.703, 0.5808], ["Y", 0.1193, 0.7943, 0.7187], ["Y", 0.9773, 0.5653, 0.9525], ["N", 0.7283, 0.1696, 0.9544], ["O", 0.031, 0.7895, 0.5177], ["O", 0.1524, 0.2782, 0.8361], ["Y", 0.7756, 0.7569, 0.1331], ["O", 0.1094, 0.9283, 0.1406], ["O", 0.1719, 0.9451, 0.3647], ["O", 0.7531, 0.2449, 0.7015], ["O", 0.3505, 0.7212, 0.801], ["O", 0.1139, 0.6799, 0.8814], ["Y", 0.8386, 0.5675, 0.4093], ["O", 0.6891, 0.3248, 0.2031], ["Y", 0.6421, 0.1069, 0.7831], ["Y", 0.8315, 0.5803, 0.6861], ["O", 0.8783, 0.1421, 0.2072], ["O", 0.3976, 0.9132, 0.039], ["O", 0.8003, 0.6655, 0.9627], ["Y", 0.5739, 0.2146, 0.3295], ["O", 0.9482, 0.893, 0.9395], ["O", 0.4866, 0.5135, 0.7983], ["Y", 0.3712, 0.9167, 0.8475], ["O", 0.8627, 0.8963, 0.2231], ["O", 0.9548, 0.4552, 0.7963], ["O", 0.9396, 0.9846, 0.4382], ["O", 0.1448, 0.4729, 0.0234], ["O", 0.0019, 0.7002, 0.1037], ["Y", 0.3102, 0.5659, 0.9388], ["Zr", 0.7957, 0.8191, 0.8496], ["Y", 0.1417, 0.5854, 0.1918], ["Zr", 0.0989, 0.8185, 0.0031], ["O", 0.4731, 0.3817, 0.2885], ["O", 0.7594, 0.9392, 0.7096], ["O", 0.2616, 0.478, 0.7698], ["O", 0.7906, 0.7176, 0.5402], ["N", 0.2422, 0.1951, 0.055], ["O", 0.4956, 0.236, 0.7018], ["O", 0.4746, 0.1728, 0.166], ["O", 0.1793, 0.9119, 0.868], ["O", 0.7198, 0.9122, 0.9893], ["Y", 0.3694, 0.5122, 0.3899], ["Y", 0.5955, 0.3988, 0.6635], ["Y", 0.3463, 0.2473, 0.8702], ["Zr", 0.0935, 0.2933, 0.0179], ["O", 0.9081, 0.3817, 0.3636], ["O", 0.3779, 0.8849, 0.2803], ["O", 0.7157, 0.4678, 0.7911], ["O", 0.4017, 0.3792, 0.018], ["N", 0.2101, 0.4577, 0.5043], ["O", 0.9824, 0.1687, 0.9451], ["Y", 0.1077, 0.3953, 0.6763], ["Y", 0.5868, 0.2779, 0.036], ["O", 0.4707, 0.8085, 0.4968], ["O", 0.7438, 0.6001, 0.246], ["Y", 0.8641, 0.0462, 0.0386], ["Zr", 0.1154, 0.615, 0.4844], ["Zr", 0.4183, 0.7563, 0.1474], ["Zr", 0.8711, 0.32, 0.2034], ["O", 0.7481, 0.4581, 0.5486], ["O", 0.7192, 0.9232, 0.4627], ["O", 0.7467, 0.1879, 0.4212], ["O", 0.6509, 0.0429, 0.2449]]}, "run_times": ["r²SCAN and HSE06 on the channel's crystal in our DFT code (8 atoms): 26 s on 16 vCPUs (Intel Xeon).", "melt, quench and vibrations of the glass with PET-MAD, 6 runs (103 atoms): 880 to 2,681 s each on 4 vCPUs (AMD EPYC, Intel Xeon).", "r²SCAN relaxation of the glass in our DFT code, 6 runs (103 atoms): 172 to 468 s each on 16 vCPUs (AMD EPYC, Intel Xeon).", "levels of the glass in our DFT code, once with HSE06 and twice with dielectric-dependent PBE0, 6 runs (103 atoms): 331 to 553 s each on 16 vCPUs (AMD EPYC, Intel Xeon).", "melt and quench of the insulator on the channel with PET-MAD, 10 runs (214 atoms): 528 to 1,082 s each on 16 vCPUs (AMD EPYC, Intel Xeon).", "r²SCAN relaxation of the stack in our DFT code, 10 runs (214 atoms): 134 to 259 s each on 16 vCPUs (AMD EPYC, Intel Xeon)."]}